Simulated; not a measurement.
{"formula": "Ge2SbO6", "space_group": "C2/c", "property": "electric field gradients and quadrupole couplings", "method": {"name": "r²SCAN", "program": "dft", "known_error": "In our tests on 74 crystals, 83 quadrupole couplings of various elements lay typically 10% from the measured ones, and within 25% four times in five, though small ones can be far off."}, "notes": ["The gradients are for atoms at rest. Vzz is the tensor's principal value of largest size. A coupling is the size of eQVzz/h, for the isotope's tabulated quadrupole moment Q (Stone, IAEA, INDC(NDS)-0833, 2021). A site's number counts its element's sites in the structure's order.", "Spin–orbit coupling is left out, which can move the gradients at and beside Sb. In our tests it moved some heavy elements' by next to nothing, and Bi's in Bi₂Se₃ by over half."], "caution": "Some of these results are doubtful; see the notes after them.", "structure": {"cell": {"a": 10.108, "b": 9.346, "c": 5.695, "beta": 110.37}, "sites": [["Ge", "8f", 0.1947, 0.082, 0.2391], ["Sb", "4e", 0, 0.3871, 0.25], ["O", "8f", 0.1163, 0.4355, 0.6342], ["O", "8f", 0.1296, 0.0203, 0.4677], ["O", "8f", 0.1444, 0.2602, 0.1864]], "relaxed_in": "r²SCAN", "starting_structure": "a calculated one from the Materials Project"}, "values": {"sites": {"Ge": {"Vzz_1e21_V_per_m2": 5.51, "asymmetry": 0.38, "isotope": "73Ge", "quadrupole_coupling_size_MHz": 26.1, "highest_NQR_line_MHz": 4.3}, "Sb": {"Vzz_1e21_V_per_m2": 4.04, "asymmetry": 0.74, "Vzz_axis": "at 75° to its shortest bond (to O)", "isotope": "121Sb", "quadrupole_coupling_size_MHz": 53.1, "highest_NQR_line_MHz": 14.6}, "O1": {"Vzz_1e21_V_per_m2": -11.6, "asymmetry": 0.2, "isotope": "17O", "quadrupole_coupling_size_MHz": 7.19, "highest_NQR_line_MHz": 2.14}, "O2": {"Vzz_1e21_V_per_m2": 13.1, "asymmetry": 0.47, "isotope": "17O", "quadrupole_coupling_size_MHz": 8.12, "highest_NQR_line_MHz": 2.34}, "O3": {"Vzz_1e21_V_per_m2": 12.4, "asymmetry": 0.43, "isotope": "17O", "quadrupole_coupling_size_MHz": 7.67, "highest_NQR_line_MHz": 2.22}}}, "ground_state": {"method": "r²SCAN", "program": "dft", "energy_above_hull_meV_per_atom": 177, "magnetic_order": "none"}, "notes_on_the_results": {"notes": ["By Löwdin's projections, Sb's p orbital along the axis of Vzz holds 0.54 electrons, and the two across it 0.55 each on average. These counts move charge from anions to cations, so they compare only between sites with like neighbours, and to about 0.03 electron. In our tests an imbalance of under 0.2 electron followed the gradient poorly.", "At Ge, O1, O2 and O3, a coarser mesh of k-points may change the gradient by up to a quarter, or by 0.04 × 10²¹ V/m² where it is small.", "The remaining notes are on the crystal's structure and ground state.", "By the formula's charges, its Sb has a partly filled s shell, so in the real crystal those ions may split into two valences and open a gap. In our tests BaBiO₃, SrBiO₃ and BiO₂ were metals with one Bi site, but had gaps in lower forms with two."]}, "run_times": {"this_property": ["r²SCAN single point with electric field gradients, 2 runs (18 atoms): 20 s (405 k-points) and 27 s (847 k-points) on 16 vCPUs (AMD EPYC).", "r²SCAN single point (18 atoms, 405 k-points): 22 s on 16 vCPUs (AMD EPYC).", "Together these used 18 vCPU-minutes."]}}